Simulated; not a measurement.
{"title": "Diffusion of K through MoSi₂, by Si vacancies", "series": ["Guests in MoSi₂, on the Si site", "K in silicides, on a non-metal's site"], "method": "Plane-wave PAW DFT in our DFT code, in a neutral periodic cell of the ideal crystal, of fixed size, at 0 K, with no zero-point energy or spin–orbit coupling. The learned potential PET-OMat-S 1.0 proposed starting structures, and gives none of the values. r²SCAN relaxed them with quicker settings: a 2×2×2 k-mesh, a smearing of 0.2 eV, coarser grids, larger cores for a host's late metals, and plane waves that fade out around 390 eV. r²SCAN's energies are single points at those structures, on a 5×5×5 mesh (interpolated from a coarser one) with that cutoff at 450 eV and a search for lower electronic and magnetic states, and are extrapolated from a smearing of 0.1 eV to none. PBEsol, RPBE and optB86b-vdW gave single points on the coarse mesh, with spin only where r²SCAN has moments and with those structures stretched to each one's own lattice, and take r²SCAN's correction for the mesh.", "search": "The potential found 12 forms and tried 42 paths between them. r²SCAN then made 9 relaxations, screened the saddles that could matter by single points, and made 4 climbing-image elastic bands, from bent starts. No saddle's vibrations were calculated. The search allows one vacancy, within 4.7 Å of the guest, and at most one host atom on a wrong site, so it leaves out clusters of vacancies. This is diffusion through the perfect lattice, while in a real film grain boundaries are often much faster.", "definitions": "The migration barrier is the highest saddle of the lowest path found on which the guest can travel without end, over the defect's lowest form. The pair has to travel as a whole, so the vacancy must also get round the guest, or leave it and come back. A binding energy is positive where the two attract. The activation energies are the highest saddle over the lone guest on its site, with and without the cost of making the vacancy, and hold at low temperature while few guests are paired. But where a vacancy costs less than the binding energy, most guests on these sites are paired in equilibrium, so the one with equilibrium vacancies counts from the pair, and equals the migration barrier. Clusters aren't allowed for. A guest that prefers another sort of site has to pay that difference too. A removed host atom goes to a reservoir at either of two limits. Each is where the host meets that pure element (body-centred cubic Mo; diamond-cubic Si) or, if that comes first, where the other element's vacancies cost nothing. Each method has its own limits, which are named as in r²SCAN. These are outer bounds, which ignore antisites, the host's other compounds and any that the guest would form. A relaxation volume is by how much the defect would swell the crystal at a fixed shape (which the bulk modulus also assumes), and directions are on the conventional cell's three axes.", "known_errors": "Against measurements, the main method's activation energies with equilibrium vacancies, taken at a pure element's chemical potential or midway between the two and not at these records' narrower limits, were 51% off on average (2.25 eV, and at worst 101% too high, for Mo in MoSi₂) for 10 cases in TiC, ZrC, NbC, NiAl, MoSi₂, TiSi₂, CoSi₂ and TiN, and 9 were too high. That misses our mark for the values. The other functionals erred alike. The cell's size and the search's limits explain a part. The rest, which wasn't tested, is probably that real samples are off stoichiometry, and diffuse by clusters of defects or along boundaries. So diffusion in a real film may be many decades faster. The barrier wasn't checked apart from the other terms. In tests, a final mesh 1.6 times as dense moved 9 barriers by 0.01 eV on average (0.4% of their size, and 0.03 eV at most), and 21 vacancies' formation energies by 0.03 eV on average (1.4% of their size, and 0.13 eV at most). Cells of twice the size moved 14 barriers by 0.09 eV on average (3.0% of their size, and 0.39 eV at most), and 12 vacancies' formation energies by 0.07 eV on average (2.3% of their size, and 0.29 eV at most). VASP in our DFT code's place moved 7 barriers by 0.01 eV on average (0.3% of their size, and 0.02 eV at most), and 4 vacancies' formation energies by 0.01 eV on average (0.3% of their size, and 0.02 eV at most). The search can miss a lower path or form. Of 53 routes that a test searched again, twice as hard and with other potentials, 4 ended with a saddle or a resting form over 0.1 eV lower, and 2 with one that much higher, by up to 23% of the barrier. Binding energies are less sure in proportion. The denser mesh moved 7 of them by 0.03 eV on average (9% of their size, and 0.06 eV at most), and the larger cells moved 10 by 0.04 eV (10%, and 0.14 eV at most).", "host": {"name": "MoSi₂", "structure": "tetragonal MoSi₂ type", "space_group": "I4/mmm (139)", "r²SCAN lattice constants, Å": [3.202, 3.202, 7.819], "r²SCAN bulk modulus, GPa": 219, "supercell": "192 sites, at least 15.01 Å from their images", "formation energy, eV per atom": {"r²SCAN": -0.47, "PBEsol": -0.6, "RPBE": -0.46, "optB86b-vdW": -0.46}, "r²SCAN mean Bader charges, e": {"Mo": 0.15, "Si": -0.08}, "r²SCAN chemical potentials, in eV from the pure elements'": {"Mo-rich": {"Si": -0.71}, "Si-rich": {"Mo": -1.41}}}, "values": {"migration barrier, eV": {"r²SCAN": 1.55, "PBEsol": 1.46, "RPBE": 1.39, "optB86b-vdW": 1.36}, "binding energy of the lowest pair, eV": {"r²SCAN": 1.21, "PBEsol": 1.17, "RPBE": 1.13, "optB86b-vdW": 1.09}, "activation energy at a fixed concentration of vacancies, eV": {"r²SCAN": 0.34, "PBEsol": 0.29, "RPBE": 0.26, "optB86b-vdW": 0.27}, "r²SCAN binding energy of a pair 4.52 Å apart, partly with the quicker settings, eV": -0.02, "the path's highest hop that moves the guest": {"in which": "the guest moves 1.52 Å", "its top over the lowest pair, eV": {"r²SCAN": 0.17, "PBEsol": 0.24, "RPBE": 0.24, "optB86b-vdW": 0.25}}, "directions": "That barrier is for travel within the (0 0 1) plane or any equivalent. A vacancy that goes further than 4.7 Å from the guest wasn't tried, and might open more directions at that barrier.", "migration barrier in all three dimensions (an upper bound), eV": {"r²SCAN": 2.46, "PBEsol": 2.32, "RPBE": 2.2, "optB86b-vdW": 2.08}, "agreement": "r²SCAN, PBEsol, RPBE and optB86b-vdW put the migration barrier from 1.36 to 1.55 eV, a spread of 12% of r²SCAN's value."}, "rates": {"about": "Each is log₁₀ of a rate in s⁻¹, as ν exp(−E/kT) with that functional's energy. ν is 6.2 THz, the frequency in a sine-shaped well of the limiting hop's r²SCAN height, length and mass. That leaves out the entropy and the number of equivalent hops, which can add two or more decades, and an error of 0.1 eV is 0.75 decades at 400 °C.", "one pair's passages over the highest saddle": {"100 °C": {"r²SCAN": -8.2, "PBEsol": -7.0, "RPBE": -6.0, "optB86b-vdW": -5.6}, "400 °C": {"r²SCAN": 1.2, "PBEsol": 1.8, "RPBE": 2.4, "optB86b-vdW": 2.6}, "800 °C": {"r²SCAN": 5.5, "PBEsol": 5.9, "RPBE": 6.3, "optB86b-vdW": 6.4}}}, "the lowest form, in r²SCAN": {"form": "The guest is on a site of Si, 0.59 Å from its centre. Empty site: Si (2.1 Å from the guest).", "guest's nearest atoms' distances, Å": {"Mo": [2.67, 2.98, 2.98], "Si": [2.69, 2.69, 2.92, 2.95, 2.95, 2.98]}, "guest's Bader charge, e": 0.47, "guest's Bader volume, Å³": 12.8, "guest's moment, μB": 0.03, "relaxation volume, Å³": 8.3, "atoms around the guest (x y z from it, Å)": "Mo 0.34 -0.34 2.36; Mo -1.37 1.37 -1.83; Si 2.03 1.46 0.97; Si -1.46 -2.03 0.97; Si 1.96 -1.96 0.95; Si -2.91 -0.26 -0.42; Si 0.26 2.91 -0.42; Si 0.29 -0.29 -2.95; Mo -1.38 -1.97 -1.76; Mo 1.97 1.38 -1.76; Mo 1.93 -1.93 -1.73; Si 3.41 -0.28 -0.42; Si 0.28 -3.41 -0.42"}, "the highest saddle, in r²SCAN": {"on a hop in which": "an atom of Si moves 2.61 Å", "that atom's nearest atoms' distances, Å": {"Si": [2.35, 2.55, 2.88, 2.98], "Mo": [2.43, 2.53, 2.54], "K": [2.73]}, "guest's nearest atoms' distances, Å": {"Mo": [2.45, 2.87, 2.89, 2.91, 2.95], "Si": [2.69, 2.69, 2.73, 2.73, 2.88, 3.12]}, "guest's Bader charge, e": 0.44, "guest's Bader volume, Å³": 12.1, "guest's moment, μB": 0.02, "relaxation volume, Å³": 11.4}, "path": {"about": "Energies here are r²SCAN's with the quicker settings, over form A, which is the lowest with the final ones. These hops can be repeated without end, and each round advances the guest by 1.6 Å along [1 0 0] on average.", "forms": {"A": {"energy, eV": 0.0, "form": "The guest is on a site of Si, 0.59 Å from its centre. Empty site: Si (2.1 Å from the guest)."}, "B": {"energy, eV": 1.31, "form": "The guest is on a site of Si, 0.28 Å from its centre. Empty site: Si (3.1 Å from the guest)."}}, "hops": [{"from": "A", "to": "B", "in which": "an atom of Si moves 2.61 Å", "top, eV": 1.54}, {"from": "B", "to": "A", "in which": "an atom of Si moves 2.61 Å", "top, eV": 1.54}, {"from": "A", "to": "A", "in which": "the guest moves 1.52 Å", "top, eV": 0.19}]}, "run_times": ["r²SCAN relaxation of the perfect supercell, in our DFT code (192 atoms): 129 s on 16 vCPUs (AMD EPYC).", "r²SCAN single points at the full cutoff, on the fine mesh with a search for lower electronic states, and on the coarse mesh, in our DFT code, 2 runs (191 to 192 atoms): 674 to 718 s each on 32 vCPUs (AMD EPYC).", "single points in PBEsol, RPBE, optB86b-vdW, in our DFT code, 2 runs (191 to 192 atoms): 216 to 300 s each on 8 vCPUs (AMD EPYC).", "relaxations of a reference crystal or molecule in each functional, in our DFT code, 8 runs (1 to 8 atoms): 5 to 59 s each on 8 vCPUs (AMD EPYC).", "a search for forms and paths with the learned potential PET-OMat-S 1.0, which only proposes structures (191 atoms): 503 s on 8 vCPUs (Intel Xeon).", "a stretch of the search for the lowest path, which is many r²SCAN relaxations and elastic bands, in our DFT code (191 atoms): 113 s on one H100.", "r²SCAN single points at the full cutoff, on the fine mesh with a search for lower electronic states, and on the coarse mesh, in our DFT code, 5 runs (191 to 192 atoms): 49 to 88 s each on one H100.", "single points in PBEsol, RPBE, optB86b-vdW, in our DFT code, 2 runs (191 to 192 atoms): 14 to 81 s each on one H100.", "a search for single sites' forms with the learned potential PET-OMat-S 1.0, which only proposes structures, 2 runs (191 to 192 atoms): 80 to 585 s each on 4 vCPUs (AMD EPYC).", "r²SCAN relaxations of one site, in our DFT code, 2 runs (191 to 192 atoms): 144 to 153 s each on 8 vCPUs (AMD EPYC)."]}